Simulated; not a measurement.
{"material": "P2₁/c MoO₂(010) on P6₃/mmc Sm(0001)", "family": "joints between two conductors", "design": {"substrate": "Sm", "film": "MoO2", "fit": 1}, "method": "One abrupt interface between two stoichiometric slabs in vacuum, at 0 K, with the film strained to the substrate. Indices are on the axes of each space group's standard setting. Each crystal was relaxed beforehand in r²SCAN+rVV10 in VASP. The learned potential PET-MAD ranked its faces and endings, and with D3 chose the arrangement, and but for magnetic metals and some other magnets set the film's thinning and inner displacements and each slab's far face, which DFT holds as they are. r²SCAN+rVV10 in our DFT code (PAW, 480 eV, dipole correction) relaxed up to 6 Å on each side of the interface, and the same atoms of each slab alone, for up to three pairs of endings. The values are those of the pair with the highest work of separation less the cost of its two cuts, which is the potential's less what the bare slabs gain in DFT.", "check_against_measurements": {"summary": "The works were compared with published values for 30 pairs. The 6 pairs of solid elements, whose values rest on estimated surface energies, were 0.27 J/m² off (root mean square), but the 24 of a metal on a carbide, nitride or boride, mostly measured as liquid drops and then raised by 28% (the median by which the solid metals' calculated surface energies exceed their liquids' measured surface tensions), were 1.3 J/m² too high on average, and their differences hardly beat predicting none (1.15 against 1.26 J/m²). The work functions of 41 faces, nearly all of elements, were 0.31 eV off, and 0.11 eV too low on average. Works between other compounds, and the distance, are unchecked. About a fifth of the library was added after this comparison: most of its magnets, ordered alloys and semimetals, every crystal of over 24 atoms, and those with Pr, Nd or a noble gas.", "properties": {"work of separation": {"bar": "missed, with an error in a change of 1.18 J/m², against a bar of 0.45 and 1.44 for predicting no change", "least_change_taken_as_resolved": "1.45 J/m²"}, "contact potential": {"bar": "missed, with an error in a change of 0.41 eV, against a bar of 0.30 and 0.82 for predicting no change", "least_change_taken_as_resolved": "0.45 eV"}}}, "known_limit": "Where our DFT code holds a lanthanide's 4f shell in the core, it uses pslibrary's PAW files with an added f projector. That projector was set by agreement with VASP, so a repeat in VASP isn't wholly independent.", "warnings": ["MoO₂ is taken to have no magnetic order, and so has no spin here, whether or not r²SCAN would give it a moment.", "The 4f electrons of Sm are held in the core, as for a trivalent atom, by pslibrary's PAW files with an added f projector that was set by agreement with VASP.", "Nothing tests how far the two crystals would react in time, or whether this interface could be grown. Other faces, endings or oxygen contents can give very different values."], "caution": "Some of these results are doubtful; see the notes after them.", "substrate": {"formula": "Sm", "space_group": "P6_3/mmc", "lattice_lengths_A": [3.631, 3.631, 11.685], "face": "(0001)", "cells_in_the_ending": 1, "outer_planes_before_relaxing": "Sm, Sm at 2.9 Å", "bare_work_function_eV": 3.37}, "film": {"formula": "MoO2", "space_group": "P2_1/c", "lattice_lengths_A": [5.534, 4.865, 5.636], "face": "(010)", "cells_in_the_ending": 1, "outer_planes_before_relaxing": "O₂, Mo₂ at 1.1 Å, O₂ at 2.1 Å, O₂ at 2.5 Å", "on_the_relaxed_bare_face": "each element's outermost atom lies at a depth of 0.0 Å for O and 1.3 Å for Mo", "note": "The lattice lengths are the unstrained crystal's, and the bare levels the strained film's.", "bare_work_function_eV": 6.15}, "fit": "3 cells of MoO₂(010) on 7 of Sm(0001), with [102] along [5-4-10], in 79.9 Å² and 118 atoms; the film is strained by +0.5% and −1.6% in the plane and +0.7% along its normal", "values": {"work_of_separation_J_per_m2": 3.35, "shortest_distance_across_A": 2.24, "contact_potential_eV": 2.77}, "standard_errors": {}, "definitions": {"work_of_separation_J_per_m2": "The energy to part the interface into two relaxed slabs, with the film still strained.", "shortest_distance_across_A": "The shortest distance between an atom of the substrate and one of the film.", "contact_potential_eV": "The film's work function less the substrate's, on the bare faces that join."}, "search": ["the learned potential PET-MAD, with D3's dispersion, relaxed 32 placings, and has a work of separation of 3.29 J/m² for this one", "Sm ends, before relaxing and in one cell of its face, in Sm, Sm at 2.9 Å", "MoO₂ ends, before relaxing and in one cell of its face, in O₂, Mo₂ at 1.1 Å, O₂ at 2.1 Å, O₂ at 2.5 Å", "the potential has no spin, and was given Y in place of Sm"], "other_endings": [], "bonding": "shortest distance across 2.24 Å (O–Sm, the film's atom first); contacts within 1.17 times their covalent radii and 0.7 Å of both atoms' shortest: O–Sm 21.3 per nm² at 2.24–2.75 Å, Mo–Sm 3.8 per nm² at 2.95–3.09 Å", "structure": {"cell_A": [[-1.816, 9.435, 0.0], [-7.263, -6.29, 0.0], [0.0, 0.0, 35.84]], "symbols": "Sm Sm Sm Sm Sm Sm Sm Sm Sm Sm Sm Sm Sm Sm Sm Sm Sm Sm Sm Sm Sm Sm Sm Sm Sm Sm Sm Sm O O Mo Mo O O O O Mo Mo O O O O Mo Mo O O O O Mo Mo O O O O Mo Mo O O O O Mo Mo O O O O Mo Mo O O O O Mo Mo O O O O Mo Mo O O O O Mo Mo O O O O Mo Mo O O O O Mo Mo O O O O Mo Mo O O O O Mo Mo O O O O Mo Mo O O", "substrate_atoms": 28, "positions_from_the_learned_potential_A": [[-5.45, -1.06, 6.72], [-5.44, -3.14, 9.5], [-3.65, -2.15, 12.28], [-5.41, -3.26, 15.21], [-7.26, 2.09, 6.72], [-7.26, 0.0, 9.5], [-5.32, 1.09, 12.35], [-7.36, 0.32, 14.96], [-3.63, 2.09, 6.72], [-3.63, 0.0, 9.5], [-1.7, 1.12, 12.46], [-3.64, -0.16, 15.18], [-5.45, 5.23, 6.72], [-5.44, 3.15, 9.5], [-3.68, 4.25, 12.55], [-5.09, 2.89, 16.0], [-7.26, -4.2, 6.72], [-9.07, 3.15, 9.5], [-7.26, 4.0, 12.47], [-0.21, 0.12, 16.01], [-1.81, 5.23, 6.72], [-1.81, 3.15, 9.5], [-7.19, -2.05, 12.33], [-1.76, 3.43, 15.23], [-1.81, -1.06, 6.72], [-3.63, 6.29, 9.5], [-1.99, 7.37, 12.42], [-3.72, 6.26, 16.47], [-8.34, -0.59, 29.12], [-1.58, 2.88, 28.84], [-3.45, -0.76, 27.77], [-2.5, 1.64, 27.68], [-4.95, -1.87, 26.9], [-5.93, -4.38, 26.81], [-7.71, -2.31, 26.44], [-1.23, 1.23, 26.37], [-6.21, -1.57, 25.34], [-7.12, -3.86, 25.28], [-4.81, -0.38, 24.39], [-5.6, -3.13, 24.27], [-7.43, -1.02, 23.97], [-1.19, 2.77, 23.88], [-3.5, -0.71, 22.92], [-2.54, 1.57, 22.84], [-4.87, -1.91, 21.92], [-5.89, -4.4, 21.82], [-7.7, -2.28, 21.49], [-1.24, 1.26, 21.38], [-6.14, -1.56, 20.46], [-7.1, -3.83, 20.39], [-4.75, -0.43, 19.44], [-5.59, -3.07, 19.29], [-7.38, -1.03, 18.94], [-1.17, 2.78, 18.92], [-3.39, -0.65, 17.99], [-2.59, 1.65, 17.87], [-4.19, -2.03, 16.57], [-6.08, -4.65, 16.82], [-2.9, 0.46, 29.12], [-3.4, -2.36, 28.84], [-7.08, 3.44, 27.77], [-4.31, -3.6, 27.68], [-8.58, 2.33, 26.9], [-2.3, 6.1, 26.81], [-2.26, -1.26, 26.44], [-4.87, 5.42, 26.37], [-0.76, -0.52, 25.34], [-3.49, 6.62, 25.28], [-6.63, -5.62, 24.39], [-1.97, 7.35, 24.27], [-1.98, 0.03, 23.97], [-3.01, -2.48, 23.88], [-7.13, 3.48, 22.92], [-4.36, -3.68, 22.84], [-8.53, 2.29, 21.93], [-2.29, 6.09, 21.83], [-2.31, -1.25, 21.46], [-4.88, 5.46, 21.37], [-0.73, -0.52, 20.5], [-3.49, 6.62, 20.42], [-6.61, -5.62, 19.54], [-1.95, 7.36, 19.42], [-1.83, 0.07, 18.87], [-4.6, 6.82, 18.62], [-7.24, 3.26, 18.14], [-4.43, -3.84, 17.89], [-7.15, 1.98, 16.45], [-1.35, 5.48, 16.38], [-6.53, 4.65, 29.12], [-7.03, 1.83, 28.84], [-1.63, 4.49, 27.77], [-7.94, 0.59, 27.68], [-3.13, 3.37, 26.9], [-4.11, 0.86, 26.81], [-5.89, 2.93, 26.44], [-6.68, 0.18, 26.37], [-4.39, 3.67, 25.34], [-5.31, 1.38, 25.28], [-3.0, 4.86, 24.39], [-3.79, 2.11, 24.27], [-5.61, 4.22, 23.97], [-6.64, 1.72, 23.88], [-1.68, 4.53, 22.92], [-7.99, 0.52, 22.84], [-3.05, 3.34, 21.92], [-4.06, 0.83, 21.82], [-5.9, 2.89, 21.52], [-6.67, 0.18, 21.41], [-4.39, 3.64, 20.49], [-5.26, 1.33, 20.43], [-3.0, 4.84, 19.5], [-3.79, 2.14, 19.34], [-5.65, 4.16, 19.07], [-6.63, 1.63, 19.02], [-1.71, 4.57, 18.14], [-8.04, 0.65, 17.95], [-3.24, 3.69, 16.92], [-4.35, 0.94, 16.95]], "relaxed_positions_A": [[-5.45, -1.06, 6.72], [-5.44, -3.14, 9.5], [-3.64, -2.13, 12.21], [-5.11, -3.48, 15.18], [-7.26, 2.09, 6.72], [-7.26, 0.0, 9.5], [-5.29, 1.12, 12.41], [-7.18, 0.24, 14.96], [-3.63, 2.09, 6.72], [-3.63, 0.0, 9.5], [-1.71, 1.12, 12.42], [-3.46, -0.3, 15.21], [-5.45, 5.23, 6.72], [-5.44, 3.15, 9.5], [-3.71, 4.25, 12.65], [-4.9, 2.78, 16.1], [-7.26, -4.2, 6.72], [-9.07, 3.15, 9.5], [-7.3, 3.96, 12.36], [-0.1, 0.04, 16.0], [-1.81, 5.23, 6.72], [-1.81, 3.15, 9.5], [-7.19, -2.13, 12.35], [-1.48, 3.32, 15.39], [-1.81, -1.06, 6.72], [-3.63, 6.29, 9.5], [-2.03, 7.36, 12.48], [-3.57, 6.19, 16.59], [-8.24, -0.63, 29.26], [-1.48, 2.84, 28.97], [-3.34, -0.79, 27.91], [-2.39, 1.61, 27.81], [-4.84, -1.9, 27.03], [-5.82, -4.41, 26.95], [-7.6, -2.34, 26.57], [-1.13, 1.19, 26.5], [-6.1, -1.6, 25.47], [-7.02, -3.89, 25.41], [-4.71, -0.41, 24.52], [-5.5, -3.16, 24.41], [-7.32, -1.05, 24.1], [-1.09, 2.73, 24.01], [-3.39, -0.75, 23.05], [-2.44, 1.53, 22.97], [-4.76, -1.94, 22.05], [-5.79, -4.43, 21.94], [-7.6, -2.31, 21.62], [-1.14, 1.21, 21.52], [-6.05, -1.59, 20.6], [-7.02, -3.86, 20.52], [-4.69, -0.44, 19.56], [-5.51, -3.09, 19.43], [-7.29, -1.01, 19.12], [-1.06, 2.73, 19.07], [-3.32, -0.75, 18.13], [-2.51, 1.53, 18.03], [-4.13, -2.14, 16.72], [-6.04, -4.62, 16.95], [-2.79, 0.42, 29.26], [-3.29, -2.4, 28.97], [-6.97, 3.4, 27.91], [-4.21, -3.63, 27.81], [-8.47, 2.29, 27.03], [-2.19, 6.07, 26.95], [-2.15, -1.29, 26.57], [-4.76, 5.39, 26.5], [-0.65, -0.56, 25.47], [-3.39, 6.59, 25.41], [-6.52, -5.65, 24.52], [-1.86, 7.32, 24.41], [-1.88, -0.0, 24.1], [-2.9, -2.51, 24.01], [-7.02, 3.45, 23.05], [-4.25, -3.71, 22.97], [-8.41, 2.25, 22.07], [-2.17, 6.05, 21.95], [-2.18, -1.29, 21.61], [-4.77, 5.41, 21.51], [-0.63, -0.56, 20.62], [-3.37, 6.59, 20.53], [-6.57, -5.64, 19.62], [-1.85, 7.34, 19.52], [-1.8, 0.0, 19.07], [-4.56, 6.81, 18.83], [-7.12, 3.29, 18.26], [-4.35, -3.87, 18.04], [-7.09, 1.93, 16.62], [-1.18, 5.44, 16.53], [-6.42, 4.61, 29.26], [-6.92, 1.79, 28.97], [-1.53, 4.45, 27.91], [-7.84, 0.56, 27.81], [-3.03, 3.34, 27.03], [-4.01, 0.83, 26.95], [-5.79, 2.9, 26.57], [-6.58, 0.14, 26.5], [-4.28, 3.64, 25.47], [-5.2, 1.35, 25.41], [-2.89, 4.83, 24.52], [-3.68, 2.08, 24.41], [-5.51, 4.19, 24.1], [-6.53, 1.68, 24.01], [-1.58, 4.5, 23.05], [-7.89, 0.48, 22.97], [-2.95, 3.3, 22.06], [-3.96, 0.8, 21.95], [-5.79, 2.87, 21.66], [-6.56, 0.16, 21.54], [-4.28, 3.62, 20.62], [-5.16, 1.32, 20.56], [-2.93, 4.79, 19.6], [-3.68, 2.12, 19.49], [-5.57, 4.14, 19.2], [-6.51, 1.67, 19.15], [-1.57, 4.51, 18.24], [-7.87, 0.61, 18.06], [-3.05, 3.54, 17.1], [-4.22, 0.82, 17.07]], "largest_force_eV_per_A": 0.091}, "notes_on_the_results": {"warnings": ["The joined cell has rearranged, moving an atom of Sm in Sm by 1.2 Å and an atom of O in MoO₂ by 1.4 Å, and another search could end elsewhere."]}, "run_times": ["structure search with the learned potential PET-MAD and D3 (118 atoms): 411 s on 16 vCPUs (AMD EPYC).", "r²SCAN+rVV10 relaxation of a slab in our DFT code, 2 runs (90 to 118 atoms): 431 to 942 s each on 16 vCPUs (Intel Xeon).", "r²SCAN+rVV10 single point of a slab in our DFT code, 2 runs (90 to 118 atoms): 86 to 532 s each on 16 vCPUs (Intel Xeon).", "r²SCAN+rVV10 relaxation of a slab in our DFT code (28 atoms): 146 s on 16 vCPUs (Intel Xeon).", "r²SCAN+rVV10 single point of a slab in our DFT code (28 atoms): 201 s on 16 vCPUs (Intel Xeon)."]}